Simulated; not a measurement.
{"formula": "YSc2", "space_group": "Cmcm", "property": "electric field gradients and quadrupole couplings", "method": {"name": "r²SCAN", "program": "dft", "known_error": "In our tests on 74 crystals, none a known magnet or with a U, 83 quadrupole couplings lay typically 10% from the measured ones, but small ones can be far off, and in four salts with nearly degenerate d orbitals Fe's Mössbauer splittings were mostly 1.6 to 3 times too large."}, "notes": ["The gradients are for atoms at rest. Vzz is the tensor's principal value of largest size. A coupling is the size of eQVzz/h, for the isotope's tabulated quadrupole moment Q (Stone, IAEA, INDC(NDS)-0833, 2021). A site's number counts its element's sites in the structure's order.", "The gradients are those of the magnetic state, whose order, uneven filling of the orbitals or slight distortion can give a site a gradient or an asymmetry that the structure's symmetry forbids. Where it makes a site's atoms differ, the largest is given. An NQR line leaves out the hyperfine field of that order, which would split it.", "The remaining notes are on the crystal's structure and ground state.", "r²SCAN can give a metal moments that are too large, or that the real one lacks, and can choose the wrong order."], "caution": "Some of these results are doubtful; see the notes after them.", "values": {"sites": {"Y": {"Vzz_1e21_V_per_m2": 1.2, "asymmetry": 0.68}, "Sc1": {"Vzz_1e21_V_per_m2": 0.37, "asymmetry": 0.31, "Vzz_axis": "along c", "isotope": "45Sc", "quadrupole_coupling_size_MHz": 1.98, "highest_NQR_line_MHz": 0.42}, "Sc2": {"Vzz_1e21_V_per_m2": 0.15, "asymmetry": 0.44, "Vzz_axis": "along c", "isotope": "45Sc", "quadrupole_coupling_size_MHz": 0.782, "highest_NQR_line_MHz": 0.164}}}, "structure": {"cell": {"a": 3.418, "b": 17.701, "c": 5.513}, "sites": [["Y", "4c", 0, 0.1101, 0.25], ["Sc", "4c", 0, 0.4439, 0.25], ["Sc", "4c", 0, 0.7789, 0.25]], "relaxed_in": "r²SCAN", "starting_structure": "a calculated one from the Alexandria database"}, "ground_state": {"method": "r²SCAN", "program": "dft", "energy_above_hull_meV_per_atom": 40, "magnetic_order": "ferromagnetic"}, "notes_on_the_results": {"notes": ["At Y, a coarser mesh of k-points may change the gradient by up to a quarter, or by 0.04 × 10²¹ V/m² where it is small."]}, "run_times": {"this_property": ["r²SCAN single point with electric field gradients, 2 runs (6 atoms, spin-polarised): 18 s (1,120 k-points) and 97 s (2,496 k-points) on 16 vCPUs."]}}